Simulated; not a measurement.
{"formula": "LiBaYO3", "space_group": "Cmcm", "property": "effective masses", "method": {"name": "r²SCAN without spin–orbit coupling or phonons, as the bare bands' conductivity masses, averaged over each edge's carriers at 300 K", "program": "The DFT code and BoltzTraP2 26.3.1", "known_error": "In our tests against HSE06 with spin–orbit coupling, r²SCAN's mean masses were 8% off for the electrons of 12 semiconductors and 13% off for the holes of nine, which were mostly too light."}, "notes": ["A carrier's mass is the harmonic mean over directions.", "The distance to the next band is the least at one k-point, among the states within 0.1 eV of the edge.", "Coordinates of k are in the reciprocal axes of the conventional cell.", "The remaining notes are on the crystal's structure and ground state.", "The gap in r²SCAN is typically 20 to 30% too narrow, by our tests."], "values": {"electron_mass_mₑ": 0.59, "electron_masses_by_direction_mₑ": {"along a": 0.34, "along b": 0.79, "along c": 1.1}, "electron_density_of_states_mass_mₑ": 0.67, "effective_density_of_conduction_states_at_300_K_per_cm3": 1.4e+19, "conduction_bottom_at": "zone-boundary point k = (0, 1, 0)", "distance_to_the_next_conduction_band_eV": 0.7, "hole_mass_mₑ": 2.5, "hole_masses_by_direction_mₑ": {"along a": 1.9, "along b": 2.4, "along c": 3.7}, "hole_density_of_states_mass_mₑ": 3.8, "effective_density_of_valence_states_at_300_K_per_cm3": 1.9e+20, "valence_top_at": "Γ", "distance_to_the_next_valence_band_eV": 0.0}, "structure": {"cell": {"a": 3.493, "b": 11.557, "c": 8.696}, "sites": [["Li", "4c", 0, 0.4677, 0.25], ["Ba", "4c", 0, 0.7408, 0.25], ["Y", "4a", 0, 0, 0], ["O", "4c", 0, 0.056, 0.25], ["O", "8f", 0, 0.3802, 0.0668]], "relaxed_in": "r²SCAN", "starting_structure": "a calculated one from the Alexandria database"}, "ground_state": {"method": "r²SCAN", "program": "dft", "energy_above_hull_meV_per_atom": 0, "magnetic_order": "none"}, "run_times": {"this_property": ["r²SCAN single point with band energies, 2 runs (12 atoms, 81 k-points): 8 s (bands at 18 k-points) and 11 s (bands at 66 k-points) on 4 vCPUs (AMD EPYC).", "r²SCAN single point with band energies, 4 runs (12 atoms, 81 k-points): from 5 s (bands at 320 k-points) to 8 s (bands at 255 k-points) on 16 vCPUs, summing to 28 s.", "BoltzTraP2, band interpolation and Boltzmann transport (12 atoms, 8 bands, 587 irreducible k-points): 24 s on 4 vCPUs (Intel Xeon).", "Together these used 10 vCPU-minutes."]}}